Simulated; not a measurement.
{"formula": "TlZnGaCl4", "space_group": "P2_1/m", "property": "Bader charges", "method": {"name": "r²SCAN+rVV10, with Bader's analysis of the density", "program": "our DFT code", "known_error": "In our tests on over 100 crystals, our DFT code's and VASP's mean charges of an element differed by 0.01 e in the median, and by about 0.3 e at most, in perchlorates, where our DFT code's match a calculation with all the electrons."}, "notes": ["A Bader charge is not an oxidation state: in a salt it's usually smaller, and in an alloy it also counts how the atoms share the space.", "Our own script averages the atoms' charges, and gives any maximum of the density on a bond between two like atoms of a non-metal or metalloid to those atoms.", "The values leave out spin–orbit coupling.", "The remaining notes are on the crystal's structure and ground state.", "Without spin–orbit coupling, the gap in r²SCAN+rVV10 of a halide of Tl or Pb is typically about 10% too narrow."], "caution": "The crystal's structure or ground state is in some doubt; see the notes after the results.", "values": {"mean_charges_e": {"Tl": 0.79, "Zn": 1.16, "Ga": 0.74, "Cl": -0.67}, "mean_basin_volumes_Å3": {"Tl": 30.9, "Zn": 11.8, "Ga": 24.9, "Cl": 29.7}}, "structure": {"cell": {"a": 6.231, "b": 6.891, "c": 9.518, "beta": 114.22}, "sites": [["Tl", "2e", 0.1553, 0.25, 0.4133], ["Zn", "2e", 0.7157, 0.25, 0.7894], ["Ga", "2e", 0.3587, 0.25, 1.0335], ["Cl", "2e", 0.9506, 0.25, 0.6649], ["Cl", "2e", 0.9207, 0.25, 0.0492], ["Cl", "4f", 0.5202, 0.0139, 0.2871]], "relaxed_in": "r²SCAN+rVV10", "starting_structure": "a calculated one from the Alexandria database"}, "ground_state": {"method": "r²SCAN+rVV10", "program": "our DFT code", "energy_above_hull_meV_per_atom": 65, "magnetic_order": "none"}, "notes_on_the_results": {"notes": ["The remaining notes are on the crystal's structure and ground state.", "The crystal's relaxation moved far from the starting structure."]}, "run_times": {"this_property": ["Our DFT code, r²SCAN+rVV10 single point with Bader charges (14 atoms, 120 k-points): 18 s on 16 vCPUs (Intel Xeon)."]}}